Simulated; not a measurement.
{"formula": "Hf4Rh7Sn6", "space_group": "Im-3m", "property": "optical response and colour of a metal", "method": {"name": "r²SCAN", "program": "dft", "known_error": "In our tests on 21 metals, its reflectance near 633 nm missed the measured one by 4 percentage points in the median, but by 19 to 28 in copper, TiN and AuAl₂, and in an earlier test by 38 in VN."}, "notes": ["The spectrum is that of independent particles, without local fields or spin–orbit coupling. The free electrons' damping isn't calculated, but taken as 0.1 eV. The transitions between bands are smeared by 0.1 eV, and their lifetimes, which would smooth peaks and dips, are left out.", "A reflectance is a flat surface's at normal incidence, and the colour is that of its mirror reflection in daylight. They and ε are means over polarisations. The film is free-standing and has that mean ε, and the sunlight is AM1.5G. The sphere is far smaller than the wavelength, and a value for a range is a mean over photon energy.", "The lowest plasmon is taken as the first energy at which ε₁ rises through zero with an ε₂ under 2, or under 5 if that zero is sharp. The strongest peak of energy loss can lie far higher. Over 8 eV ε₁ often grazes zero, so the plasmon can be many eV wide, and another zero could have counted. Its energy hasn't been tested against measurement."], "structure": {"cell": {"a": 8.504}, "sites": [["Hf", "8c", 0.25, 0.25, 0.25], ["Rh", "2a", 0, 0, 0], ["Rh", "12d", 0.25, 0, 0.5], ["Sn", "12e", 0.3114, 0, 0]], "relaxed_in": "r²SCAN", "starting_structure": "a guess, made by putting other elements into a known structure and scaling its cell"}, "values": {"unscreened_plasma_energy_of_free_electrons_eV": 1.73, "lowest_plasmon_eV": 16.41, "interband_onset_eV": null, "reflectance_percent": {"450 nm": 50, "550 nm": 55, "633 nm": 55, "650 nm": 54}, "permittivity_at_633_nm": {"ε1": 11, "ε2": 28}, "interband_ε2": {"0.5 eV": 12, "0.75 eV": 32, "1 eV": 28, "1.25 eV": 20, "1.5 eV": 34, "2 eV": 29, "3 eV": 16, "5 eV": 10}, "colour_CIELAB": {"L*": 79, "a*": -1, "b*": 4, "C*": 4}, "sunlight_absorbed_by_an_opaque_piece_percent": 46, "daylight_through_a_10_nm_film_percent": 17, "absorption_of_a_small_sphere_in_water_um2_per_um3": {"400 to 700 nm": 12, "700 to 1350 nm": 2.9}, "mean_interband_ε2_from_800_to_2500_nm": 26}, "ground_state": {"method": "r²SCAN", "program": "dft", "energy_above_hull_meV_per_atom": 142, "magnetic_order": "none"}, "notes_on_the_results": {"notes": ["The mean ε₁ first rises through zero at 0.27 eV, but with an ε₂ of 22 that is too damped to count as a plasmon. The lowest zero that is sharp, or has little loss, is the plasmon at 16.41 eV.", "Up to 8 eV, the mean ε₂ of the transitions between bands has local peaks of 31 at 0.8 eV and 37 at 1.6 eV. It is already over 1 at 0.3 eV, the lowest energy that is looked at, so no onset is given. A clear window, in which it stays under 1 just above the plasmon, is looked for only where the plasmon lies under 5 eV.", "The absorption of a small sphere of it in water has no strong, clear peak between 0.5 and 5 eV, but rises to 49 μm² per μm³ by 5 eV. The sphere's plasmon needs ε₁ near −3.5 and a small ε₂."]}, "run_times": {"this_property": ["r²SCAN single point with independent-particle optics (17 atoms, 6×6×6 k-mesh, 301 bands, k·p interpolation between the k-points): 3.1 min on 4 vCPUs (Intel Xeon)."]}}